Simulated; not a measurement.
{"formula": "FeTcF6", "space_group": "P-1", "property": "magnetic ordering temperature, exchange couplings and magnons", "method": {"name": "r²SCAN+U (U = 2.5 eV on Fe) fit to collinear orders' energies, with a classical Monte Carlo", "program": "The DFT code and UppASD 6.0.2", "known_error": "On oxides and fluorides with a U it was mostly too low, and came within a quarter of the measured ordering temperature for 7 of 9 in our first test but only 1 of 11 in a second, where it gave 0.1 to 2 times the measured one, and it was far too high for a ferromagnetic iodide."}, "notes": ["The couplings are from the energies of collinear orders, with the relaxed crystal held. 32 runs were made, in cells of up to 32 atoms. The k-meshes have 24 to 80 points.", "In a ferrimagnet the Curie–Weiss temperature describes only the susceptibility far above the transition, and says little about the transition itself.", "The Curie–Weiss temperature is much rougher than an ordering temperature, and can have the wrong sign where couplings compete.", "A coupling's neighbours are the number of such pairs that an atom of its first site has, on average.", "With a U the couplings and magnons may still be too strong. Classical spins order too low, which can hide that in the temperature.", "The remaining notes are on the crystal's structure and ground state.", "r²SCAN+U can choose the wrong magnetic order, or give one to a crystal that really has none.", "With a U, an order of the d orbitals can distort a crystal far more than it really does."], "caution": "The crystal's structure or ground state is in some doubt; see the notes after the results.", "structure": {"cell": {"a": 5.028, "b": 5.075, "c": 5.522, "alpha": 63.56, "beta": 63.07, "gamma": 60.92}, "sites": [["Fe", "1a", 0, 0, 0], ["Tc", "1h", 0.5, 0.5, 0.5], ["F", "2i", 0.1212, 0.392, 0.7459], ["F", "2i", 0.2533, 0.8706, 0.2648], ["F", "2i", 0.4009, 0.7428, 0.7389]], "relaxed_in": "r²SCAN+U (U = 2.5 eV on Fe)", "starting_structure": "a calculated one, made by putting other elements into a structure from the Materials Project or the Crystallography Open Database and relaxing it with the learned potential PET-OMat"}, "values": {"curie_temperature_K": 79, "mean_field_temperature_K": 114, "curie_weiss_temperature_K": -117, "model_keeps_the_order": true, "magnon_bandwidth_meV": 20, "spin_wave_stiffness_meV_Å2": 248, "exchange_stiffness_pJ_per_m": 0.94, "mean_spins_with_what_they_induce_μB": {"Fe": 4.0, "Tc": 3.0}, "chief_couplings": [{"pair": "Fe–Tc", "distance_Å": 3.76, "neighbours": 2, "spins": "opposed", "J_meV": -6.15}, {"pair": "Fe–Tc", "distance_Å": 3.76, "neighbours": 2, "spins": "opposed", "J_meV": -5.84}, {"pair": "Fe–Tc", "distance_Å": 3.76, "neighbours": 2, "spins": "opposed", "J_meV": -3.32}, {"pair": "Tc–Tc", "distance_Å": 5.03, "neighbours": 2, "spins": "parallel", "J_meV": -0.24}, {"pair": "Tc–Tc", "distance_Å": 5.08, "neighbours": 2, "spins": "parallel", "J_meV": -0.1}, {"pair": "Tc–Tc", "distance_Å": 5.12, "neighbours": 2, "spins": "parallel", "J_meV": -0.29}, {"pair": "Tc–Tc", "distance_Å": 5.52, "neighbours": 2, "spins": "parallel", "J_meV": -0.23}, {"pair": "Fe–Fe", "distance_Å": 5.52, "neighbours": 2, "spins": "parallel", "J_meV": -0.08}, {"pair": "Fe–Fe", "distance_Å": 5.59, "neighbours": 2, "spins": "parallel", "J_meV": -0.14}]}, "ground_state": {"method": "r²SCAN+U", "program": "dft", "energy_above_hull_meV_per_atom": 0, "magnetic_order": "ferrimagnetic"}, "notes_on_the_results": {"notes": ["They are fitted to E = −Σ J e·e over pairs of unit vectors, so a positive J favours parallel spins. There are 16 couplings, out to 6.3 Å, which take in those of longer bonds. Of the couplings, 7 are too small to tell from none, and taken as none. The fit misses the energies by 0.06 meV per spin, where those energies span 31 meV per spin.", "All of one atom's couplings add up to: Fe +30.2, Tc +28.9 meV. In such a sum each counts as positive where it favours this order. In the model, parallel spins lie 31 meV per spin above this order, with the structure held.", "In the model this order is stable against every small turn, so no spiral, canting or other order lies lower.", "The magnons are from linear spin-wave theory without anisotropy. Their stiffness is the geometric mean of three principal values that run from 150 to 350 meV Å².", "With the same couplings, quantum spins that all had one S would have mean-field and Curie–Weiss temperatures (S + 1)/S times as large as these classical ones. But the model's moments differ in size, and if the real spins do too, no such factor holds.", "The remaining notes are on the crystal's structure and ground state.", "The crystal's relaxation began in space group R-3 with 8 atoms in the primitive cell, and didn't keep that symmetry.", "The crystal has moments on Tc, which has no U, and in our tests on such compounds the gap in r²SCAN+U was typically a third of HSE06's."]}, "run_times": {"this_property": ["r²SCAN+U single point, 2 runs (8 atoms, 80 k-points, spin-polarised): 16 to 18 s each on 4 vCPUs (Intel Xeon).", "r²SCAN+U single point, 30 runs (spin-polarised): from 6 s (16 atoms, 48 k-points) to 33 s (32 atoms, 24 k-points) on 16 vCPUs, summing to 7.0 min.", "UppASD, classical Heisenberg Monte Carlo temperature scan with the model's ground state and spin waves (2 spins and 12 couplings per cell, supercells of some thousands of spins): 17 s on 16 vCPUs (Intel Xeon).", "Together these used 2.0 vCPU-hours."]}}